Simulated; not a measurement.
{"formula": "SrCo2Al9", "space_group": "P6/mmm", "property": "dilute substitutional solute", "of": {"solute": "Cu"}, "method": {"name": "r²SCAN supercell, relaxed in a fixed cell and corrected for its strain", "program": "dft", "known_error": "In pure non-magnetic metals, plain r²SCAN missed 22 measured heats of solution by 0.13 eV on average and up to 0.5, 32 changes of volume by 0.6 Å³ and up to 3.8, with transition metals' the worst, and 18 bindings with a vacancy by 0.07 eV and up to 0.2, and all three heats at saturation were 0.3 to 0.7 eV too high; no compound was checked."}, "notes": ["One atom of Cu took the place of one of Co or Al or Sr in a supercell of 72 atoms that repeats every 11.1 Å, and the atoms were relaxed in the fixed cell. Each of four unlike sites was calculated.", "Only the kinds of vacancy beside the solute were calculated, and the host's commonest may be another.", "An element's sites are numbered in the order in which the structure lists them."], "values": {"replaces": "Co", "heat_of_solution_from_its_element_eV": -0.35, "chemical_potential_of_the_replaced_atom_for_that_heat_from_its_element_eV": -1.75, "heat_of_solution_at_saturation_eV": 0.29, "change_of_volume_Å3_per_solute_atom": 3.9, "strongest_binding_with_a_neighbouring_vacancy_that_is_not_rare_at_that_chemical_potential_eV": -0.22, "that_vacancy_is_of": "Co"}, "structure": {"cell": {"a": 7.85, "c": 3.899}, "sites": [["Sr", "1a", 0, 0, 0], ["Co", "2c", "1/3", "2/3", 0], ["Al", "3f", 0.5, 0, 0], ["Al", "6m", 0.2152, 0.4304, 0.5]], "relaxed_in": "r²SCAN", "starting_structure": "a calculated one from the Materials Project"}, "ground_state": {"method": "r²SCAN", "program": "dft", "energy_above_hull_meV_per_atom": 0, "magnetic_order": "none"}, "notes_on_the_results": {"notes": ["Its heat of solution on Co is −0.35 eV, counted from fcc Cu (space group Fm-3m), so dissolving it gives off heat. That is for the growth of the host that favours the solute most, with a chemical potential, counted from the element at 0 K, of −1.75 eV for Co, in equilibrium with elemental Al and solid SrAl₄ from the Materials Project. The heat would be 0.38 eV on Al2, 0.63 eV on Al1 and 1.44 eV on Sr, in the growth that favours each. So those differences needn't be site preferences. The Cu prefers the site of Co to that of Al2 by 1.08 eV where the host is grown poorest in Co, the site of Al2 to that of Co by 0.29 eV where it is poorest in Al, and the site of Co to that of Al2 by 0.89 eV where it is poorest in Sr. At saturation the heat on Co is 0.29 eV, with chemical potentials, counted from the elements at 0 K, of −0.63 eV for Cu and −1.73 eV for Co, in equilibrium with elemental Al and solid SrCu₂Al₅ from Alexandria. That heat depends on how stable solid SrCu₂Al₅ really is, for which only a predicted structure was used. The higher the heat at saturation, the less dissolves.", "With the Cu on Co, relaxing moves the nearest atoms: 9 Al by 0.06 Å outwards. The Cu stays on the site, and as nearest neighbours has 9 Al at 2.31 to 2.59 Å. By the cell's stress and the host's bulk modulus, each atom of Cu would swell the crystal by 3.9 Å³, or 22% of a mean atom's volume. The Cu has next to no moment.", "On Al2 the Cu would change the volume by −4.2 Å³, and has 2 Co at 2.66 Å and 8 Al at 2.68 to 2.86 Å. On Al1 it would change the volume by −3.8 Å³, and has 2 Co at 2.36 Å and 8 Al at 2.73 Å. On Sr it would change the volume by −1.2 Å³, ends 1.94 Å off the site, and has 5 Al at 2.38 to 2.50 Å.", "Its binding energy with a vacancy of Co at 3.90 Å is −0.22 eV, so they repel. There the Cu, which is on Co, moves 0.02 Å away from the empty site. With other neighbours it is 1.11 eV for Al1 at 2.27 Å and 0.66 eV for Al2 at 2.53 Å. Each is counted from the solute and the vacancy in cells of their own, with every cell corrected for its strain. A lone vacancy takes 0.48 eV on Co, 2.42 eV on Al2 and 2.63 eV on Al1, in the growth for which the heat of solution is given. A kind that takes over 0.3 eV more than the cheapest is rare, and its binding doesn't count.", "No site between the atoms was calculated. Each cell was relaxed again after the Cu, or a lone vacancy's neighbour, had been pushed 0.3 Å off its place, so that no symmetry could hold it. That lowered the cell's energy by 1.10 eV for the lone Cu on Sr, and the results above are for that form. A lower form may still have been missed. Zero-point motion and the entropy of vibrations are left out."]}, "run_times": {"this_property": ["Choice of a supercell: 2 s on 16 vCPUs (AMD EPYC).", "r²SCAN single point (12 atoms, 1,050 k-points): 54 s on 16 vCPUs (AMD EPYC).", "r²SCAN single point, 27 runs: from 36 s (72 atoms, 3×3×3 k-mesh, spin-polarised) to 4.4 min (72 atoms, 175 k-points) on 16 vCPUs (AMD EPYC), summing to 44 min.", "r²SCAN relaxation in a fixed cell, 31 runs (3×3×3 k-mesh): from 20 s (72 atoms, 4 steps) to 2.8 min (72 atoms, 13 steps) on 16 vCPUs (AMD EPYC), summing to 31 min.", "Together these used 20 vCPU-hours.", "Its runs, timed or not, include those on the perfect crystal, but not any shared ones behind its elements' energies and its competing phases."]}}